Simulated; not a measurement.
{"formula": "Na3BiMg2O6", "space_group": "C2/m", "property": "lattice thermal conductivity", "of": {"temperature_K": 600}, "method": {"name": "the phonons' Boltzmann equation with three-phonon, four-phonon and isotope scattering, and wave-like tunnelling between branches, on forces from r²SCAN", "program": "The DFT code, phono3py 4.13 and FourPhonon 1.3, with our own scripts for the force constants", "known_error": "In our test of r²SCAN near 300 K on 44 crystals that are bonded in three dimensions, it lay typically 13% above single crystals' measured values and 50% above polycrystals', and one in ten was off by a factor of 2."}, "notes": ["The crystal is taken as perfectly ordered, and any mixing of its elements on one kind of site, as in a solid solution, would usually lower the conductivity, and greatly if their masses differ widely.", "The conductivity is a mean over directions, for the perfect lattice as it is at 0 K, whether or not that survives to this temperature.", "The force constants were fitted to the forces in 118 randomly displaced supercells, with Born charges found by perturbation theory with r²SCAN.", "The strongest bonds set the cubic forces' share, which says little of a loosely held atom.", "The carriers' medians are weighted by the heat that each mode carries, and that of the free path needn't be the product of the other two. These medians follow whichever modes still carry the heat, so more scattering can raise them.", "Branches are counted from the lowest at each wavevector.", "The phonons' mesh has 810 wavevectors, and a listed mode's share of the heat is that of all its equivalent wavevectors together. The modes nearest Γ also stand for the longer waves that the mesh misses, so their shares, and those of the lowest frequencies, depend on the mesh.", "Tunnelling between branches is in the conductivity, and is left out of the shares of the heat and of the medians.", "An element's sites are numbered in the order in which the structure lists them.", "Wavevectors q are in the reciprocal axes of the conventional cell.", "The vibrations are calculated without spin–orbit coupling, which can shift them with such heavy atoms.", "The remaining notes are on the crystal's structure and ground state.", "The gap in r²SCAN is typically 20 to 30% too narrow, by our tests."], "structure": {"cell": {"a": 5.426, "b": 9.402, "c": 5.7, "beta": 108.42}, "sites": [["Na", "2a", 0, 0, 0], ["Na", "4g", 0, 0.3278, 0], ["Bi", "2d", 0, 0.5, 0.5], ["Mg", "4h", 0, 0.1664, 0.5], ["O", "4i", 0.2395, 0, 0.7088], ["O", "8j", 0.2346, 0.3348, 0.7085]], "relaxed_in": "r²SCAN", "starting_structure": "a calculated one from the Materials Cloud three-dimensional crystals database, as copied in the data set Massive Atomic Diversity"}, "values": {"conductivity_W_per_m_K": 3.0, "conductivity_by_axis_W_per_m_K": {"a": 3.5, "b": 3.2, "c": 2.3}, "principal_conductivities_W_per_m_K": [2.2, 3.2, 3.5], "isotopically_pure_conductivity_W_per_m_K": 3.0, "conductivity_in_100_nm_grains_W_per_m_K": 2.5, "conductivity_by_axis_within_one_100_nm_grain_W_per_m_K": {"a": 2.9, "b": 2.8, "c": 1.8}, "frequency_below_which_heat_is_carried_in_100_nm_grains_cm-1": {"50%": 90, "90%": 285}, "percent_of_heat_by_the_lowest_three_branches_in_100_nm_grains": 76, "lattice_thermal_diffusivity_mm2_per_s": 0.87, "isochoric_heat_capacity_MJ_per_m3_K": 3.4, "heat_carriers": {"median_free_path_nm": 12, "median_speed_km_per_s": 3.3, "median_lifetime_ps": 3.3, "percent_of_heat_capacity_that_carries_half_the_heat": 0.8}, "frequency_below_which_heat_is_carried_cm-1": {"50%": 80, "90%": 260}, "percent_of_heat_by_frequency_cm-1": {"0 to 50": 28, "50 to 100": 38, "100 to 150": 14, "150 to 200": 4, "200 to 250": 5, "250 to 300": 4, "300 to 350": 2, "350 to 400": 2, "over 400": 3}, "percent_of_heat_by_branch": {"1": 16, "2": 33, "3": 31, "4": 0, "5": 0, "6": 1, "7 to 36": 18}, "modes_that_carry_the_most_heat": [{"branch": 3, "at": "q = (0, 0, 1/9)", "equivalent_wavevectors": 2, "frequency_cm-1": 40, "speed_km_per_s": 5.7, "lifetime_ps": 27, "percent_of_heat": 4.4}, {"branch": 3, "at": "q = (1/9, 0, 0)", "equivalent_wavevectors": 2, "frequency_cm-1": 46, "speed_km_per_s": 6.4, "lifetime_ps": 14, "percent_of_heat": 3.0}, {"branch": 2, "at": "q = (0, 1/5, 1/9)", "equivalent_wavevectors": 4, "frequency_cm-1": 38, "speed_km_per_s": 3.8, "lifetime_ps": 21, "percent_of_heat": 2.8}, {"branch": 3, "at": "q = (0, 1/5, 0)", "equivalent_wavevectors": 2, "frequency_cm-1": 47, "speed_km_per_s": 6.4, "lifetime_ps": 10, "percent_of_heat": 2.3}, {"branch": 2, "at": "q = (1/9, 0, −1/9)", "equivalent_wavevectors": 2, "frequency_cm-1": 31, "speed_km_per_s": 3.8, "lifetime_ps": 30, "percent_of_heat": 2.2}, {"branch": 1, "at": "q = (1/9, 0, −1/9)", "equivalent_wavevectors": 2, "frequency_cm-1": 31, "speed_km_per_s": 3.9, "lifetime_ps": 24, "percent_of_heat": 2.0}, {"branch": 3, "at": "q = (1/9, 1/5, −1/9)", "equivalent_wavevectors": 4, "frequency_cm-1": 67, "speed_km_per_s": 5.9, "lifetime_ps": 6.1, "percent_of_heat": 1.9}, {"branch": 2, "at": "q = (1/9, 1/5, 1/9)", "equivalent_wavevectors": 4, "frequency_cm-1": 52, "speed_km_per_s": 3.6, "lifetime_ps": 16, "percent_of_heat": 1.6}], "heat_capacity_weighted_anharmonic_linewidth_percent_of_frequency": 3.9, "cubic_forces_at_classical_thermal_displacements_percent_of_harmonic": 22, "four_phonon_percent_of_heat_carrying_phonons_scattering": 11, "tunnelling_percent_of_conductivity": 16}, "ground_state": {"method": "r²SCAN", "program": "dft", "energy_above_hull_meV_per_atom": 0, "magnetic_order": "none"}, "notes_on_the_results": {"notes": ["The direction of the lowest principal value lies 1° from the normal to a and b.", "The conductivity would be 12% higher without four-phonon scattering, and unchanged in the relaxation-time approximation.", "Our own correction for the longest sound waves, which phono3py's mesh samples poorly, gives 11% of the conductivity.", "The grains' walls are taken to scatter every phonon. The conductivity in grains includes 0.46 W/(m K) of tunnelling, which was calculated again with the walls' scattering added to the modes' widths. The values by axis within one grain include tunnelling.", "Tunnelling isn't calculated again for the mean values without four-phonon scattering and with one isotope of each element, but is held at 0.46 W/(m K).", "By the fitted force constants, the lowest optical mode at Γ is 159 cm⁻¹, moving the atoms mostly along a, with 80% of its kinetic energy on Na (51% on Na2 and 29% on Na1) and 18% on Bi; and the lowest mode of the waves that double the cell, at q = (0, 0, 1/2), is 69 cm⁻¹, moving the atoms mostly along a, with 65% of its kinetic energy on Bi, 20% on O (13% on O2) and 14% on Mg. A mode can be low because its atoms are heavy, so these shares needn't show which atom is held most loosely.", "A separate calculation of its harmonic spectrum, by frozen waves, found no imaginary mode at its own wavevectors."]}, "run_times": {"this_property": ["Drawing of randomly displaced supercells: 2 s on 4 vCPUs (AMD EPYC).", "r²SCAN single point, 42 runs: from 7 s to 15 s (both of those: 60 atoms, 2×2×2 k-mesh) on 16 vCPUs (AMD EPYC), summing to 6.2 min.", "r²SCAN single point, 80 runs: from 9 s (36 atoms, 2×2×2 k-mesh) to 21 s (48 atoms, 2×2×2 k-mesh) on 4 vCPUs (AMD EPYC), summing to 21 min.", "r²SCAN DFPT permittivity and Born charges with their ground state (12 atoms, 5×5×5 k-mesh, further k-points of its own for the field's response): 15 s on 16 vCPUs (AMD EPYC).", "phono3py and FourPhonon, phonon Boltzmann transport with three-phonon scattering and randomly sampled four-phonon processes, after a fit of force constants to given forces (12 atoms, 810 three-phonon q-points): 7.5 min on 16 vCPUs (AMD EPYC).", "Together these used 5.1 vCPU-hours."]}}